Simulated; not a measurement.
{"formula": "K3Ce2PuSe6", "space_group": "C2/m", "property": "magnetic ground state among collinear orders", "method": {"name": "r²SCAN+rVV10", "program": "dft", "known_error": "On compounds of Ce, Yb and the actinides in our tests, it told rightly whether a magnet has a net moment or is an antiferromagnet in 29 of 41, and gave moments to 30 of 43 that have no magnetic order."}, "notes": ["The moments are spins alone, and a site's is that within a sphere whose radius is about 0.4 of its atom's shortest bond.", "A label such as Se1 counts that element's sites, in the structure's order.", "The values with spin–orbit coupling rest on a further run, with no atom moved and the spins started along c. All the others leave it out. A small change in Ce's spin doesn't show that the coupling matters little.", "r²SCAN leaves the 4f electron of trivalent Ce at the Fermi level, which can make an insulator a metal. A partly filled 4f shell has several states in r²SCAN, and a calculation can end in one that is up to 0.1 eV per atom above the lowest.", "A partly filled 5f shell has several states in r²SCAN, and a calculation can end in one that is up to 0.1 eV per atom above the lowest, with another gap and another ranking of the magnetic orders.", "The moments on plutonium are the spins alone, without the orbital moment, which opposes the spin and is usually as large or larger. The real moments on plutonium, and their order, may be quite different, or they may vanish. With five 5f electrons plutonium's real moment is about 1 μB at most, and with six it is zero, so a larger spin here doesn't mean a larger real moment.", "r²SCAN puts the filled 5f levels of plutonium too high and the empty ones too low, so the real gap may be much wider than r²SCAN's.", "The moment on Ce is the spin alone, without the orbital moment, which opposes the spin and is usually larger."], "caution": "Some of these results are doubtful; see the notes after them.", "structure": {"cell": {"a": 7.535, "b": 13.013, "c": 7.934, "beta": 108.44}, "sites": [["K", "2a", 0, 0, 0], ["K", "4g", 0, 0.3323, 0], ["Ce", "4h", 0, 0.1665, 0.5], ["Pu", "2d", 0, 0.5, 0.5], ["Se", "4i", 0.2414, 0, 0.7129], ["Se", "8j", 0.2356, 0.3355, 0.7125]], "relaxed_in": "r²SCAN+rVV10", "starting_structure": "a calculated one from the Alexandria database"}, "values": {"magnetic_order": "ferromagnetic", "kind_of_order_is_decided_in_this_method": false, "net_moment_μB_per_formula_unit": 7.0, "magnetisation_T": 0.22, "site_moments_μB": {"Ce": 1.02, "Pu": 4.83, "Se1": -0.04, "Se2": -0.04}, "with_spin_orbit": {"sizes_of_spin_moments_μB": {"Ce": 1.01, "Pu": 4.65}, "net_spin_moment_μB_per_formula_unit": 6.84}, "without_it_on_the_same_k_points": {"sizes_of_spin_moments_μB": {"Ce": 1.02, "Pu": 4.83}, "net_spin_moment_μB_per_formula_unit": 7.0}, "list_of_orders": [{"order": "spins opposed in none of the Ce–Ce pairs at 4.33 Å, none at 4.35 Å, none of the Ce–Pu pairs at 4.34 Å and half at 7.93 Å", "energy_meV_per_magnetic_atom": -0.4}, {"order": "spins opposed in none of the Ce–Ce pairs at 4.33 Å, none at 4.35 Å, none of the Ce–Pu pairs at 4.34 Å and all at 7.93 Å", "energy_meV_per_magnetic_atom": -0.1}, {"order": "parallel spins", "energy_meV_per_magnetic_atom": 0}, {"order": "spins opposed in all of the Ce–Ce pairs at 4.33 Å, half at 4.35 Å, 1/3 of the Ce–Pu pairs at 4.34 Å and half at 7.93 Å", "energy_meV_per_magnetic_atom": 0.8}]}, "ground_state": {"method": "r²SCAN+rVV10", "program": "dft", "energy_above_hull_meV_per_atom": 0}, "notes_on_the_results": {"notes": ["By their coarse meshes of k-points, the list's energies can be several meV off.", "The magnetic order is undecided, since the lowest states are too close to rank with confidence. One of them has opposed spins and no net moment, and the values are for another.", "This is the lowest state found from 12 collinear starts. The list's distances and energies, per Ce or Pu atom, are from rougher runs with fewer k-points, on the structure relaxed from parallel spins. With the full k-points, and relaxed only where that promised a gain, the best other state lies within 0.1 meV per Ce or Pu atom of it. In the rougher runs, an opposed order at +1.6 meV per Ce or Pu atom has a gap in r²SCAN+rVV10 that is 0.06 eV wider than parallel spins'. The list leaves out further states, from +1.6 up."]}}